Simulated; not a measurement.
{"material": "amorphous Ti₃₈Nb₂₂Pb₂₂La₁₈ oxide", "family": "optical oxide films and glasses", "design": {"base": "Ti", "second": "Nb", "second_percent": 22, "third": "Pb", "third_percent": 22, "fourth": "La", "fourth_percent": 18}, "nominal_atomic_percent": {"La": 6.43, "Nb": 7.86, "O": 64.29, "Pb": 7.86, "Ti": 13.57}, "method": "One cell of this glass, which learned potentials quenched from the melt and DFT then relaxed. One cell's values scatter about the glass's. Springs kept the hot anions from pairing. So fast a quench leaves more disorder than a real glass has, and the composition may really crystallise or unmix. VASP then calculated the cells in r²SCAN+rVV10 at one k-point, without spin. A cell counts as relaxed if no force is over 0.15 eV/Å. A learned potential proposes how the ions follow a strain or a field, and directions in which it slides are pinned. That can leave one cell's modulus a fifth too high. The moduli are Voigt's averages, an upper bound. Neighbours are counted within 1.32 times the cation's usual distance to its three nearest anions, and their means are over the cations. The mean bond length averages each kind of bond's median. The formation energy is from the elements' crystals and molecules, whose runs had their own cutoff and k-meshes, with no correction. The electrons' responses are plain r²SCAN's. The spectrum is of independent electrons on a finer mesh, with the empty bands raised by HSE06's shift. Tauc's line is fitted where α is 30,000 to 200,000 per cm, and no gap is given where it ends well below the cells' lowest transitions. The index is at 633 nm, from ε∞ in a finite field, with that spectrum's dispersion.", "check_against_measurements": {"summary": "Against measurements on dense films and bulk glasses of oxides and oxynitrides, this method's mean error, and its root-mean-square error in a change, were: density 1% low and 5% (45 cases); Young's modulus 18% low and 21% (29 cases); index 1% high and 3% (34 cases); dielectric constant κ 3% low and 37% (76 cases); Tauc gap 13% low and 23% (31 cases, and 1 with no value). Over amorphous materials of all sorts, they were 1% high and 2% for 50 bond lengths, and 1% high and 13% for 53 coordination numbers. No formation energy or thermal conductivity was compared.", "properties": {"density": {"bar": "met", "least_change_taken_as_resolved": "12%"}, "Young's modulus": {"bar": "missed, with an error in a change of 21% (23% among films), against a bar of 11% and 64% for predicting no change", "least_change_taken_as_resolved": "26%"}, "refractive index": {"bar": "missed, with an error in a change of 4.1% among films, against a bar of 3.5% and 19% for predicting no change", "least_change_taken_as_resolved": "7%"}, "dielectric constant κ": {"bar": "missed, with an error in a change of 37% (45% among films), against a bar of 15% and 90% for predicting no change", "least_change_taken_as_resolved": "57%"}, "Tauc gap": {"bar": "missed, with an error in a change of 23%, against a bar of 9% and 39% for predicting no change", "least_change_taken_as_resolved": "26%"}, "mean bond length": {"bar": "missed, with an error in a change of 2.7% among films, against a bar of 2% and 22% for predicting no change", "least_change_taken_as_resolved": "4%"}, "mean coordination number": {"bar": "missed, with an error in a change of 13% (15% among films), against a bar of 10% and 69% for predicting no change", "least_change_taken_as_resolved": "17%"}}}, "atoms_in_the_cell": {"La": 7, "Nb": 7, "O": 64, "Pb": 8, "Ti": 14}, "density_g_per_cm3": 5.763, "youngs_modulus_gpa": 69.668, "mean_coordination": 5.694, "mean_bond_length_angstrom": 2.19, "formation_energy_ev_per_atom": -3.004, "static_dielectric_constant": 23.453, "refractive_index": 2.241, "tauc_gap_ev": 3.77, "bulk_modulus_gpa": 62.389, "shear_modulus_gpa": 26.512, "electronic_dielectric_constant": 4.761, "hse06_gap_between_levels_at_gamma_ev": 3.628, "failures": [], "structure_from_the_learned_potential": {"cubic_cell_side_angstrom": 11.264, "positions_angstrom": {"La": [[2.556, 10.149, 3.2], [3.198, 0.765, 11.031], [10.199, 3.622, 7.568], [8.857, 5.257, 2.024], [2.28, 7.189, 6.322], [4.305, 6.199, 3.293], [0.711, 7.066, 2.508]], "Nb": [[5.049, 9.57, 5.958], [1.163, 8.443, 9.812], [5.289, 3.512, 0.938], [8.227, 3.806, 10.476], [10.385, 10.54, 3.677], [9.651, 9.341, 0.791], [7.375, 4.104, 5.102]], "O": [[5.08, 5.572, 0.964], [0.243, 9.569, 2.457], [7.662, 6.143, 0.03], [6.318, 10.111, 4.773], [3.945, 4.63, 8.483], [6.34, 10.618, 1.588], [3.584, 1.506, 8.795], [5.94, 6.462, 8.794], [0.49, 3.269, 1.555], [4.684, 11.224, 6.879], [6.253, 5.064, 6.557], [5.319, 10.988, 9.748], [1.99, 10.125, 9.834], [10.419, 11.174, 0.522], [3.156, 2.667, 6.058], [5.985, 4.213, 10.277], [9.366, 10.018, 7.297], [4.236, 0.825, 3.93], [11.197, 2.79, 5.402], [5.569, 8.09, 11.055], [2.612, 7.844, 3.418], [9.725, 4.581, 11.136], [4.797, 7.511, 5.709], [9.599, 9.201, 4.774], [9.082, 0.419, 4.939], [0.906, 9.227, 7.406], [1.507, 3.411, 8.363], [8.963, 2.222, 9.989], [3.179, 9.601, 5.594], [5.255, 8.28, 2.772], [2.853, 5.3, 5.071], [5.841, 8.89, 7.565], [3.663, 9.983, 1.088], [10.45, 1.171, 3.001], [10.578, 8.796, 10.021], [6.922, 5.357, 3.811], [0.928, 1.601, 10.767], [2.294, 3.001, 3.71], [10.109, 7.327, 7.064], [8.684, 3.416, 3.655], [4.583, 3.533, 2.702], [8.192, 9.446, 10.955], [1.944, 7.058, 8.733], [9.036, 4.997, 5.938], [0.526, 5.194, 6.449], [8.871, 10.013, 2.411], [5.363, 1.723, 0.494], [9.885, 7.562, 1.263], [7.32, 3.521, 1.025], [2.362, 5.347, 2.025], [9.582, 6.609, 3.804], [7.938, 4.404, 8.649], [3.322, 3.308, 0.349], [10.201, 1.309, 7.52], [0.247, 5.079, 3.93], [0.584, 10.669, 4.91], [0.393, 7.661, 5.128], [1.495, 7.688, 0.146], [5.607, 2.698, 7.87], [7.253, 0.547, 7.89], [8.461, 2.514, 6.039], [1.873, 0.888, 1.829], [5.876, 2.928, 4.887], [7.585, 7.499, 6.176]], "Pb": [[4.391, 8.919, 9.35], [1.833, 11.204, 6.744], [10.91, 0.238, 9.556], [7.256, 0.37, 11.011], [7.776, 8.107, 3.908], [8.607, 8.279, 8.703], [6.65, 0.65, 3.408], [2.091, 4.998, 9.988]], "Ti": [[4.063, 2.509, 4.401], [0.294, 1.421, 1.214], [6.04, 6.262, 10.785], [1.365, 4.195, 5.005], [5.449, 0.847, 8.233], [9.753, 2.195, 4.518], [10.409, 6.134, 5.37], [5.271, 9.208, 1.294], [5.954, 4.391, 8.362], [3.195, 3.035, 7.859], [2.232, 3.601, 1.922], [6.147, 6.954, 6.903], [10.677, 8.871, 6.356], [8.77, 0.519, 6.842]]}}, "structure_relaxed_by_dft": {"cubic_cell_side_angstrom": 11.275, "positions_angstrom": {"La": [[2.603, 10.133, 3.198], [3.218, 0.764, 11.05], [10.174, 3.631, 7.566], [8.802, 5.301, 2.046], [2.274, 7.229, 6.264], [4.303, 6.205, 3.307], [0.688, 7.074, 2.525]], "Nb": [[5.085, 9.562, 5.967], [1.162, 8.433, 9.812], [5.283, 3.509, 0.948], [8.242, 3.801, 10.523], [10.451, 10.571, 3.662], [9.692, 9.351, 0.779], [7.366, 4.111, 5.102]], "O": [[5.095, 5.578, 0.983], [0.276, 9.562, 2.438], [7.654, 6.155, 0.007], [6.362, 10.153, 4.803], [3.958, 4.596, 8.506], [6.386, 10.585, 1.617], [3.592, 1.521, 8.805], [5.96, 6.436, 8.801], [0.524, 3.269, 1.539], [4.66, 11.189, 6.92], [6.27, 5.057, 6.569], [5.343, 11.032, 9.773], [2.017, 10.101, 9.857], [10.465, 11.181, 0.494], [3.168, 2.607, 6.07], [5.987, 4.197, 10.302], [9.35, 10.038, 7.322], [4.247, 0.826, 3.9], [11.201, 2.781, 5.394], [5.565, 8.094, 11.058], [2.573, 7.812, 3.527], [9.726, 4.603, 11.18], [4.803, 7.507, 5.728], [9.65, 9.252, 4.786], [9.152, 0.426, 4.943], [0.88, 9.236, 7.386], [1.484, 3.418, 8.352], [9.004, 2.227, 10.054], [3.208, 9.605, 5.595], [5.178, 8.339, 2.819], [2.845, 5.271, 5.09], [5.89, 8.887, 7.573], [3.697, 10.001, 1.064], [10.449, 1.185, 2.969], [10.583, 8.796, 10.025], [6.894, 5.363, 3.805], [0.968, 1.609, 10.758], [2.286, 3.003, 3.718], [10.071, 7.314, 7.099], [8.684, 3.444, 3.651], [4.564, 3.549, 2.711], [8.199, 9.457, 10.992], [1.949, 7.079, 8.71], [9.006, 5.011, 5.951], [0.49, 5.196, 6.438], [8.932, 10.042, 2.399], [5.364, 1.696, 0.602], [9.889, 7.568, 1.262], [7.319, 3.525, 1.042], [2.361, 5.365, 2.036], [9.565, 6.625, 3.809], [7.949, 4.367, 8.669], [3.338, 3.319, 0.34], [10.164, 1.326, 7.561], [0.212, 5.089, 3.932], [0.691, 10.769, 4.801], [0.335, 7.664, 5.147], [1.479, 7.669, 0.139], [5.65, 2.689, 7.877], [7.246, 0.546, 7.867], [8.453, 2.511, 6.007], [1.864, 0.849, 1.82], [5.867, 2.931, 4.888], [7.579, 7.511, 6.125]], "Pb": [[4.392, 8.961, 9.346], [1.882, 11.231, 6.727], [10.977, 0.22, 9.522], [7.28, 0.379, 11.054], [7.802, 8.196, 3.892], [8.561, 8.311, 8.761], [6.639, 0.684, 3.399], [2.125, 5.01, 9.99]], "Ti": [[4.053, 2.506, 4.413], [0.31, 1.42, 1.182], [6.023, 6.261, 10.79], [1.33, 4.194, 4.996], [5.452, 0.847, 8.237], [9.756, 2.201, 4.489], [10.394, 6.141, 5.389], [5.288, 9.207, 1.299], [5.988, 4.373, 8.379], [3.174, 3.036, 7.865], [2.25, 3.615, 1.926], [6.163, 6.948, 6.899], [10.634, 8.858, 6.406], [8.765, 0.525, 6.834]]}}, "run_times": ["melt and quench on the learned potential PET-MAD-S 1.6 (with VASP's single points, to correct its pressure), 6 runs (96 to 101 atoms): 8,736 to 11,378 s each on 4 vCPUs (AMD EPYC).", "r²SCAN+rVV10 relaxation in VASP, 6 runs (96 to 101 atoms): 814 to 2,013 s each on 16 vCPUs (AMD EPYC).", "r²SCAN response to a field in VASP, 4 runs (96 to 101 atoms): 3,837 to 5,270 s each on 16 vCPUs (AMD EPYC).", "r²SCAN response to a field in VASP (again, by damped steps, as the Born charges had missed their sum rule), 3 runs (96 to 101 atoms): 2,814 to 6,388 s each on 16 vCPUs (AMD EPYC).", "r²SCAN+rVV10 force constants in VASP, 4 runs (96 to 101 atoms): 652 to 1,597 s each on 16 vCPUs (AMD EPYC, Intel Xeon).", "r²SCAN+rVV10 elastic constants in VASP, 6 runs (96 to 101 atoms): 1,221 to 3,223 s each on 16 vCPUs (AMD EPYC).", "HSE06 levels in VASP, 4 runs (96 to 101 atoms): 249 to 753 s each on 16 vCPUs (AMD EPYC).", "r²SCAN optical spectrum in VASP, 4 runs (96 to 101 atoms): 990 to 1,821 s each on 16 vCPUs (AMD EPYC)."]}